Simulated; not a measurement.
{"formula": "FrCm(SeO4)2", "space_group": "P-3", "property": "band gap", "method": {"name": "HSE06, without phonons or spin–orbit coupling, but for the values that name the coupling", "program": "dft", "known_error": "We have no test on such magnets, and in our tests on four magnetic dioxides of actinides HSE06 missed the measured gap by 0.3 eV on average."}, "notes": ["Whether the gap is direct is judged in the zone of the magnetic cell, which is twice as large as the crystal's primitive cell and folds its bands.", "That is with the moments along c, and is only an estimate, since a magnet's band edges may be other states in the two methods.", "The remaining notes are on the crystal's structure and ground state.", "Nearly all the compounds of Cm and Fr from which the hull is built are copies of like elements' compounds, so a missing competing phase is likelier than usual.", "r²SCAN can choose the wrong magnetic order, or give one to a crystal that really has none."], "structure": {"cell": {"a": 5.55, "c": 9.208}, "sites": [["Fr", "1a", 0, 0, 0], ["Cm", "1b", 0, 0, 0.5], ["Se", "2d", "1/3", "2/3", 0.281], ["O", "2d", "1/3", "2/3", 0.1054], ["O", "6g", 0.0841, 0.3656, 0.3444]], "relaxed_in": "r²SCAN", "starting_structure": "a guess, made by putting other elements into another crystal's structure, with its cell estimated from like compounds, by learned potentials and a fit to DFT's volumes"}, "values": {"band_gap_eV": 5.5, "gap_type": "indirect", "least_direct_gap_eV": 5.56, "band_gap_with_spin_orbit_eV": 4.97}, "ground_state": {"method": "r²SCAN", "program": "dft", "energy_above_hull_meV_per_atom": 0, "band_gap_eV": 3.96, "band_gap_with_spin_orbit_eV": 3.43, "magnetic_order": "antiferromagnetic"}, "notes_on_the_results": {"notes": ["The gap with spin–orbit coupling is HSE06's, less the 0.53 eV that the coupling takes from the gap in r²SCAN on this structure."]}, "run_times": {"this_property": ["HSE06 single point with band energies (24 atoms, 8 k-points, bands at 1 k-point, spin-polarised): 2.5 min on 32 vCPUs (Intel Xeon)."]}}